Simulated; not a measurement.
{"formula": "C12H20CuN10O6", "space_group": "P-1", "property": "relaxed structure and formation energy", "method": {"name": "r²SCAN+rVV10", "program": "dft", "known_error": "On molecular and organic crystals with hydrogen in our tests, none with a Hubbard U, it put 14 formation energies 0.1 eV per atom below their measured enthalpies, and made volumes 5% too small, on average. Its competing phases and elements may have used any of our builds. Put on one zero, their energies agreed within 0.13 meV per atom in nine of ten, but about one magnetic run in fifty ended in another state."}, "notes": ["The hull is built from a list of measured and predicted phases of these elements, in the same method. Most of those were relaxed by a learned potential and then loosely by DFT, which in a few left the potential's cell as it was.", "In our tests the cohesive energies of 22 transition metals missed by 0.4 eV per atom on average, and a compound carries its elements' errors in proportion.", "The formation energy leaves out zero-point energy, which matters with so much hydrogen, and in our tests those of compounds rich in N–H bonds lay 0.06 to 0.19 eV per atom below their measured enthalpies.", "The cohesive energy is relative to free atoms, and not to free molecules.", "An organic compound can lie far above the hull and still keep, since its bonds change only over high barriers.", "The groups are judged by their atoms' distances, and leave out bonds to metals.", "A label such as C1 counts that element's sites, in the structure's order.", "The formation energy is relative to fcc Cu, graphite, O₂ molecules, N₂ molecules and H₂ molecules.", "Our list of phases has no other structure of this formula, so none was compared.", "Without a U, the gap in r²SCAN+rVV10 of a compound with moments on an open d shell can be several times too narrow.", "r²SCAN+rVV10 can choose the wrong magnetic order, or give one to a crystal that really has none."], "caution": "Some of these results are doubtful; see the notes after them.", "values": {"formation_energy_eV_per_atom": -0.189, "energy_above_hull_meV_per_atom": 328, "cohesive_energy_eV_per_atom": 4.44, "band_gap_eV": 2.0, "gap_is_direct": false, "least_direct_gap_eV": 2.28, "density_g_per_cm3": 1.81, "volume_Å3_per_atom": 8.67, "magnetic_order": "ferromagnetic", "kind_of_order_is_decided_in_this_method": false, "net_moment_μB_per_formula_unit": 1.0, "covalent_groups_of_non_metals_per_formula_unit": {"C6H10N4": 2, "NO3": 2}, "dimensions_of_bonding": 0, "is_polar": false, "nearest_neighbours_Å": {"N–H": 1.01, "C–H": 1.08, "O–N": 1.23, "C–N": 1.3, "N–N": 1.37, "Cu–N": 1.94}, "neighbours": {"Cu": "4 N (2 at 1.94 and 2 at 2.00 Å) and 2 O at 2.57 Å", "C1": "1 H at 1.08 Å and 2 C at 1.38 and 1.41 Å (C–C–C 107°)", "C2 and C3": "1 N at 1.33 to 1.37 Å and 2 C at 1.38 to 1.48 Å", "C4 and C5": "3 H at 1.09 Å and 1 C at 1.48 Å", "C6": "3 N (1 at 1.30, 1 at 1.33 and 1 at 1.41 Å)", "O1 and O2": "1 N at 1.23 to 1.26 Å", "O3": "1 N at 1.26 Å and 1 Cu at 2.57 Å (N–O–Cu 112°)", "N1": "1 C at 1.33 Å, 1 N at 1.37 Å (C–N–N 106°) and 1 Cu at 2.00 Å", "N2": "3 O (1 at 1.23 and 2 at 1.26 Å)", "N3": "1 N at 1.37 Å and 2 C at 1.37 and 1.41 Å", "N4": "1 H at 1.02 Å, 1 C at 1.30 Å and 1 Cu at 1.94 Å (C–N–Cu 118°)", "N5": "2 H at 1.01 and 1.02 Å (115° apart) and 1 C at 1.33 Å", "H1, H3, H4, H6, H7, H9 and H10": "1 C at 1.08 to 1.09 Å", "H2 and H8": "1 N at 1.02 Å, facing 1 O at 1.92 to 1.98 Å (N–H···O 160 to 163°)", "H5": "1 N at 1.01 Å, facing 1 O at 2.02 Å (N–H···O 131°)"}, "shortest_distances_of_other_pairs_Å": {"Cu–C": 2.79}, "lowest_mixture_of_other_formulas": [{"formula": "NH4CH2O2N", "space_group": "Ibam", "share_of_atoms": 0.673, "formation_energy_eV_per_atom": -0.731, "structure_is_from": "the Materials Project"}, {"formula": "C", "share_of_atoms": 0.163}, {"formula": "C3H6N6", "space_group": "P2_1/c", "share_of_atoms": 0.102, "formation_energy_eV_per_atom": -0.23}, {"formula": "N2", "space_group": "P4_2/mnm", "share_of_atoms": 0.041, "formation_energy_eV_per_atom": -0.047, "structure_is_from": "the Materials Project"}, {"formula": "Cu", "share_of_atoms": 0.02}], "energy_above_that_mixture_meV_per_atom": 328}, "structure": {"cell": {"a": 5.32, "b": 9.178, "c": 9.26, "alpha": 74.36, "beta": 77.36, "gamma": 86.46}, "sites": [["Cu", "1a", 0, 0, 0], ["C", "2i", 0.0231, 0.3732, 0.1847], ["C", "2i", 0.1363, 0.2987, 0.0718], ["C", "2i", 0.1929, 0.7077, 0.7292], ["C", "2i", 0.367, 0.3433, 0.947], ["C", "2i", 0.3838, 0.6745, 0.5997], ["C", "2i", 0.3911, 0.9362, 0.7695], ["O", "2i", 0.0462, 0.1413, 0.575], ["O", "2i", 0.1157, 0.3484, 0.6315], ["O", "2i", 0.1733, 0.8107, 0.2162], ["N", "2i", -0.0003, 0.8236, 0.9115], ["N", "2i", 0.0024, 0.7716, 0.3374], ["N", "2i", 0.2027, 0.8274, 0.7903], ["N", "2i", 0.3349, 0.0243, 0.861], ["N", "2i", 0.3938, 0.0608, 0.3355], ["H", "2i", 0.0845, 0.4766, 0.201], ["H", "2i", 0.2496, -0.0123, 0.3456], ["H", "2i", 0.3105, 0.5825, 0.5672], ["H", "2i", 0.3349, 0.3271, 0.84], ["H", "2i", 0.3507, 0.1332, 0.4026], ["H", "2i", 0.4067, 0.4626, 0.9279], ["H", "2i", 0.4189, 0.7718, 0.4996], ["H", "2i", 0.4795, 0.0976, 0.8465], ["H", "2i", 0.43, 0.3613, 0.3704], ["H", "2i", 0.4621, 0.7214, 0.0267]], "relaxed_in": "r²SCAN+rVV10", "before_relaxation": {"source": "a measured one from the Crystallography Open Database", "space_group": "P-1", "cell": {"a": 5.476, "b": 9.379, "c": 9.529, "alpha": 76.99, "beta": 75.38, "gamma": 86.96}, "sites": [["Cu", "1a", 0, 0, 0], ["C", "2i", 0.0147, 0.3716, 0.185], ["C", "2i", 0.1322, 0.2948, 0.0749], ["C", "2i", 0.1988, 0.7044, 0.7326], ["C", "2i", 0.3656, 0.3354, 0.9542], ["C", "2i", 0.3894, 0.6679, 0.6031], ["C", "2i", 0.3896, 0.9315, 0.7714], ["O", "2i", 0.0386, 0.142, 0.5775], ["O", "2i", 0.101, 0.3323, 0.652], ["O", "2i", 0.1713, 0.8282, 0.2091], ["N", "2i", 0.0004, 0.8236, 0.9109], ["N", "2i", 0.0101, 0.7812, 0.3287], ["N", "2i", 0.2059, 0.8238, 0.7924], ["N", "2i", 0.3319, 0.0189, 0.8621], ["N", "2i", 0.3986, 0.0667, 0.3331], ["H", "2i", 0.0718, 0.4578, 0.1989], ["H", "2i", 0.281, 0.002, 0.341], ["H", "2i", 0.3285, 0.5878, 0.5738], ["H", "2i", 0.3406, 0.3183, 0.8632], ["H", "2i", 0.38, 0.12, 0.388], ["H", "2i", 0.403, 0.437, 0.9415], ["H", "2i", 0.417, 0.7517, 0.5216], ["H", "2i", 0.45, 0.074, 0.847], ["H", "2i", 0.4548, 0.3591, 0.3694], ["H", "2i", 0.4963, 0.7231, 0.02]]}}, "measured": ["Measured at an unlisted temperature: a = 5.476 Å, b = 9.379 Å, c = 9.529 Å, α = 76.99°, β = 75.38° and γ = 86.96° (Acta Crystallographica C, 2005; COD 2014959). The relaxed volume is 7.9% smaller. In the measured cell, the relaxed fractional coordinates put every atom but H within 0.22 Å of its measured place, and every H within 0.28 Å. A measured place of H is often rough, above all where it was found with X-rays, which hardly see H and put it too near the atom that it is bonded to."], "notes_on_the_results": {"notes": ["DFT reaches this structure both by itself and after a learned potential has taken the relaxation's first steps. No distortion of lower symmetry was looked for, except any that an order of spins or orbitals brings, so the crystal may be unstable against one.", "The lowest orders that were compared lie within 1 meV per magnetic atom of each other, so in this method the crystal would order only below about 10 K, if at all, unless other pairs of spins couple more strongly.", "Its volume ends 8% smaller than in the measured structure from which it began. The calculation leaves out thermal and zero-point expansion.", "The strongest bonds, judged by their lengths, form separate CuC₁₂N₈H₂₀ and NO₃ groups, and the shortest contact between those is O–H at 1.92 Å. Between atoms other than H it is Cu–O at 2.57 Å.", "The magnetic order is undecided, since the lowest states are too close to rank with confidence.", "The band gap runs from the top of the valence bands at the zone-boundary point k = (0.5, 0, 0) in the majority spin to the bottom of the conduction bands at the zone-boundary point k = (0.5, 0.5, 0.5) in the other. The least direct gap within one spin lies at the zone-boundary point k = (0.5, 0.5, 0). Here k is in the reciprocal axes of the conventional cell."]}, "run_times": {"relaxation_and_ground_state": ["The learned potential PET-MAD, first guess at the structure, which DFT may not use (49 atoms): 27 s on 4 vCPUs (Intel Xeon).", "r²SCAN+rVV10 single point, 13 runs: from 7 s (49 atoms, 16 k-points, light settings) to 28 s (49 atoms, 20 k-points, spin-polarised) on 16 vCPUs (Intel Xeon), summing to 3.7 min.", "r²SCAN+rVV10 relaxation, 6 runs (spin-polarised): from 20 s (49 atoms, 24 k-points, 2 steps) to 97 s (98 atoms, 48 k-points, 2 steps) on 16 vCPUs (Intel Xeon), summing to 5.8 min.", "r²SCAN+rVV10 single point with band energies, 2 runs (49 atoms, 96 k-points, spin-polarised): 49 s (bands at 69 k-points) and 85 s (bands at 67 k-points) on 16 vCPUs (Intel Xeon).", "Together these used 3.2 vCPU-hours."]}}